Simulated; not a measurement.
{"formula": "Li3PdIn2O6", "space_group": "C2/m", "property": "refractive index and optical absorption", "method": {"name": "r²SCAN by independent particles, moved to HSE06's gap, without excitons, local fields, phonons or spin–orbit coupling", "program": "dft", "known_error": "We have no test on magnets, and in our tests on 54 other crystals with direct gaps over 1.2 eV, it missed the refractive index measured below the gap by 3% on average."}, "notes": ["Spin–orbit coupling, which is left out, may change the gap and this spectrum.", "The onsets share the error of HSE06's gap. In our one test on a magnet of a 4d or 5d metal HSE06's gap was about 2 eV wider than the measured one, and in 44 magnetic insulators of 3d metals it missed by 0.7 eV on average.", "The remaining notes are on the crystal's structure and ground state.", "r²SCAN can choose the wrong magnetic order, or give one to a crystal that really has none."], "caution": "Some of these results are doubtful; see the notes after them.", "values": {"refractive_index_at_long_wavelengths": 2.15, "electronic_permittivity": 4.6, "refractive_index_at_589_nm": 2.35, "refractive_index_at_589_nm_by_polarisation": {"at 22° from c": 2.25, "at 51° from a": 2.36, "at 42° from b": 2.43}, "birefringence_at_long_wavelengths": 0.108, "birefringence_at_589_nm": 0.185, "abbe_number": null, "onset_of_direct_absorption_at_1_per_μm_eV": 2.07, "onset_above_band_gap_eV": 0.16, "onset_of_direct_absorption_at_10_per_μm_eV": 2.61, "direct_absorption_at_589_nm_per_μm": 1.7, "efficiency_of_an_ideal_solar_cell_0.5_μm_thick_by_direct_absorption_percent": 11.3}, "structure": {"cell": {"a": 5.394, "b": 9.506, "c": 5.211, "beta": 108.7}, "sites": [["Li", "2a", 0, 0, 0], ["Li", "4g", 0, 0.3449, 0], ["Pd", "2d", 0, 0.5, 0.5], ["In", "4h", 0, 0.1697, 0.5], ["O", "4i", 0.2591, 0, 0.7293], ["O", "8j", 0.2471, 0.3345, 0.7469]], "relaxed_in": "r²SCAN", "starting_structure": "a calculated one from the Alexandria database"}, "ground_state": {"method": "r²SCAN", "program": "dft", "energy_above_hull_meV_per_atom": 80, "magnetic_order": "antiferromagnetic"}, "notes_on_the_results": {"notes": ["Every transition is moved up by 1.32 eV, which makes the least direct gap 2.04 eV, as in HSE06. The band gap in HSE06 is 1.91 eV, and without phonons nothing is absorbed between the two.", "The transition across r²SCAN's least direct gap is forbidden or nearly so: its Kane energy 2|p|²/m is under 0.01 eV. No transition at that point up to 3.0 eV higher has a mean Kane energy of 1 eV.", "Some polarisation reaches 1 per μm at 2.04 eV, and at 2.61 eV all of them do, a spread of 0.57 eV. The first polarisation lies at 51° from a and the last at 39° from a, 90° apart. In between, the strongest absorption falls back to 0.00 per μm, at 2.40 eV.", "Up to 9 eV, the mean ε₂, smoothed by 0.1 eV, has peaks of 0.44 at 2.2 eV, 1.7 at 2.7 eV, 6.2 at 4.9 eV and 5.2 at 5.8 eV.", "Light of 589 nm lies above the direct gap, so the index there is the real part of a complex one, which we haven't tested and which can change fast with the wavelength. The mean index rises by 0.2866 from 656 to 486 nm, for an Abbe number of 4.7, which doesn't count, since the crystal absorbs at or near those wavelengths.", "Sunlight (AM1.5G) offers 16.7 mA/cm² above the band gap of 1.91 eV, of which a film 500 nm thick on a mirror, with no reflection at its front, absorbs 7.7 by direct transitions. With only the radiative loss of a perfect absorber with that gap, a film's efficiency would be 11.3%. That is as uncertain as the absorption near the edge.", "The shift exceeds the gap that it corrects, so the strength of the absorption near the edge is uncertain. Where that absorption is strong, the index is uncertain too, even at long wavelengths. In a magnet one shift for all transitions is crude, and those within an ion's own shell, which colour many such crystals, are missing.", "HSE06 can hold up moments and open a false gap in a compound of a 4d or 5d metal that is really a metal, as many ruthenates and molybdates are.", "The remaining notes are on the crystal's structure and ground state.", "Without a U, the gap in r²SCAN of a compound with moments on an open d shell can be several times too narrow."]}, "run_times": {"this_property": ["HSE06 single point with band energies (24 atoms, 32 k-points, bands at 6 k-points, spin-polarised): 2.3 min on 16 vCPUs (Intel Xeon).", "r²SCAN single point with independent-particle optics (24 atoms, 144 k-points, 160 bands, k·p interpolation between the k-points, spin-polarised): 2.5 min on 16 vCPUs (Intel Xeon).", "r²SCAN single point with independent-particle optics (24 atoms, 144 k-points, 1 k-point for the optics, 40 empty bands, spin-polarised): 63 s on 16 vCPUs (Intel Xeon).", "Together these used 95 vCPU-minutes."]}}